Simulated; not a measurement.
{"formula": "CrN", "space_group": "P6_3/mmc", "property": "plasma frequency and Fermi velocity", "method": {"name": "r²SCAN", "program": "The DFT code and BoltzTraP2 26.3.1", "known_error": "In our tests on 28 metals, its plasma frequencies missed the measured ones by 13% in the median and were mostly too high, most of all in the magnets Fe and FeSn, at 1.7 and 2.6 times the measured."}, "notes": ["BoltzTraP2 interpolated the bands from 636 irreducible k-points. The sums over the Fermi surface are at 300 K, without spin–orbit coupling, averaged over magnetic domains. The plasma frequency is Drude's, unscreened. All electrons are taken to have one mean free path λ, which isn't calculated. Correlations that make electrons heavier are left out.", "These are the figures of the magnetic order that is given, and can change much with that order.", "The remaining notes are on the crystal's structure and ground state.", "r²SCAN can give a metal moments that are too large, or that the real one lacks, and can choose the wrong order."], "caution": "Some of these results are doubtful; see the notes after them.", "structure": {"cell": {"a": 2.819, "c": 10.211}, "sites": [["Cr", "2a", 0, 0, 0], ["Cr", "2b", 0, 0, 0.25], ["N", "4f", "1/3", "2/3", 0.1231]], "relaxed_in": "r²SCAN", "starting_structure": "a guess, made by putting other elements into another crystal's structure, and relaxing or resizing it with learned potentials"}, "values": {"plasma_frequency_eV": 0.85, "rms_fermi_velocity_1e5_m_per_s": 1.47, "resistivity_times_mean_free_path_1e-16_ohm_m2": 113, "lowest_plasma_frequency_eV": 0.48, "highest_plasma_frequency_eV": 1.3, "resistivity_times_mean_free_path_along_best_axis_1e-16_ohm_m2": 53.3, "resistivity_times_mean_free_path_along_worst_axis_1e-16_ohm_m2": 256}, "ground_state": {"method": "r²SCAN", "program": "dft", "energy_above_hull_meV_per_atom": 223, "magnetic_order": "antiferromagnetic"}, "notes_on_the_results": {"notes": ["The plasma frequency is 0.48 eV in the ab plane and 1.30 along c, with a root mean square of 0.85.", "The resistivity times λ is 256 × 10⁻¹⁶ Ω m² in the ab plane and 53.3 along c, with a harmonic mean of 113.", "In this method it has few carriers, whose number rests on a slight overlap of the bands, so these figures are only rough.", "The remaining notes are on the crystal's structure and ground state.", "The crystal lies 223 meV per atom above another structure of this formula, a measured one (COD 9016422) in space group Fm-3m.", "In its magnetic order, a distortion strains the crystal by up to 2.6% and shifts atoms by up to 0.04 Å, which is averaged out in the structure that is given.", "The ground state's bands, in r²SCAN, touch or overlap only slightly, and that functional can close a real gap."]}, "run_times": {"this_property": ["r²SCAN single point with band energies, 5 runs (16 atoms, 648 k-points, spin-polarised): from 16 s (bands at 104 k-points) to 35 s (bands at 636 k-points) on 16 vCPUs (AMD EPYC), summing to 1.9 min.", "BoltzTraP2, band interpolation and Boltzmann transport, 3 runs (16 atoms, 10 bands): from 4 s (104 irreducible k-points) to 5 s (636 irreducible k-points) on 4 vCPUs (Intel Xeon), summing to 13 s.", "Together these used 32 vCPU-minutes."]}}